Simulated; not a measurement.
{"formula": "PtSe2", "space_group": "Cmcm", "property": "optical response and colour of a metal", "method": {"name": "r²SCAN", "program": "dft", "known_error": "In our tests on 21 metals, its reflectance near 633 nm missed the measured one by 4 percentage points in the median, but by 19 to 28 in copper, TiN and AuAl₂, and in an earlier test by 38 in VN."}, "notes": ["The spectrum is that of independent particles, without local fields or spin–orbit coupling. The free electrons' damping isn't calculated, but taken as 0.1 eV. The transitions between bands are smeared by 0.1 eV, and their lifetimes, which would smooth peaks and dips, are left out.", "The lowest plasmon is taken as the first energy at which ε₁ rises through zero with an ε₂ under 2, or under 5 if that zero is sharp. The strongest peak of energy loss can lie far higher. Over 8 eV ε₁ often grazes zero, so the plasmon can be many eV wide, and another zero could have counted. Its energy hasn't been tested against measurement."], "caution": "Some of these results are doubtful; see the notes after them.", "values": {"unscreened_plasma_energy_of_free_electrons_eV": 5.81, "least_unscreened_plasma_energy_over_polarisations_eV": 1.42, "polarisation_of_plasmon_and_onset": "along c", "lowest_plasmon_eV": 20.77, "interband_onset_eV": null, "reflectance_percent": {"450 nm": 60, "550 nm": 61, "633 nm": 63, "650 nm": 63}, "permittivity_at_633_nm": {"ε1": 1.5, "ε2": 19}, "interband_ε2": {"0.5 eV": 5.7, "0.75 eV": 7.7, "1 eV": 12, "1.25 eV": 15, "1.5 eV": 18, "2 eV": 18, "3 eV": 13, "5 eV": 7.0}, "colour_CIELAB": {"L*": 83, "a*": 1, "b*": 2, "C*": 2}, "sunlight_absorbed_by_an_opaque_piece_percent": 39, "daylight_through_a_10_nm_film_percent": 20, "width_of_hyperbolic_range_eV": 1.45, "absorption_of_a_small_sphere_in_water_um2_per_um3": {"400 to 700 nm": 12, "700 to 1350 nm": 1.9}, "mean_interband_ε2_from_800_to_2500_nm": 12}, "measured": ["Measured on PtSe2 (P-3m1): plasma energy 1.09 eV (in the basal plane, 10 K, Drude-Lorentz fit to infrared conductivity).", "Measured on PtSe2 (P-3m1): plasma energy 1.09 eV (in the basal plane, at 10 K, from infrared reflectivity, on a single crystal)."], "structure": {"cell": {"a": 3.706, "b": 12.233, "c": 5.359}, "sites": [["Pt", "4c", 0, 0.1652, 0.25], ["Se", "4c", 0, 0.5287, 0.25], ["Se", "4c", 0, 0.8019, 0.25]], "relaxed_in": "r²SCAN", "starting_structure": "a calculated one from the Alexandria database"}, "ground_state": {"method": "r²SCAN", "program": "dft", "energy_above_hull_meV_per_atom": 113, "magnetic_order": "none"}, "notes_on_the_results": {"notes": ["A reflectance is a flat surface's at normal incidence, and the colour is that of its mirror reflection in daylight. They and ε are means over polarisations. The film is free-standing, and the sunlight is AM1.5G. The sphere is far smaller than the wavelength, and a value for a range is a mean over photon energy.", "The crystal is so anisotropic that the film is calculated from the whole tensor of ε, and not from its mean. The film's value is the daylight that passes through flat grains which are much wider than the wavelength, averaged over all their orientations, for unpolarised light that falls face on. A single crystal 10 nm thick would pass 15 to 27%, depending on its orientation. A film whose grains are far smaller than its thickness would pass 21%, by Bruggeman's effective medium. We haven't tested either model of the grains against a measured film, and grains of a size between them can give a value outside both.", "The free electrons' plasma energy is 5.81 eV (1.5 along a, 1.4 along b and 9.8 along c). The plasmon is given for light polarised along c, where the crystal conducts best. That polarisation's ε₁ first rises through zero at 7.36 eV, but with an ε₂ of 2.5 that is too damped to count as a plasmon. With such a loss a zero counts only if its width is under a fifth of its energy, and this one's width is 6.53 eV. The lowest zero that is sharp, or has little loss, is the plasmon at 20.77 eV.", "Up to 8 eV, the mean ε₂ of the transitions between bands has a local peak of 19 at 1.8 eV. For light polarised along c, the ε₂ of the transitions between bands is already over 1 at 0.3 eV, the lowest energy that is looked at, so no onset is given. A clear window, in which it stays under 1 just above the plasmon, is looked for only where the plasmon lies under 5 eV.", "At 633 nm, by axis, ε is 20 + 26i along a, 11 + 21i along b and −26 + 10i along c. Depending on the polarisation, it reflects 53% along a, 50% along b and 87% along c, a contrast of 38 points by the unrounded values.", "The absorption of a small sphere of it in water has no strong, clear peak between 0.5 and 5 eV, but rises to 69 μm² per μm³ by 5 eV. The sphere's plasmon needs ε₁ near −3.5 and a small ε₂.", "From 0.35 eV to 1.80 eV the crystal is hyperbolic: ε₁ is negative for one polarisation and positive for another, and in both larger in size than ε₂. The loss matters least at 0.61 eV, where ε is 20 + 3.8i along a, 18 + 5.6i along b and −231 + 53i along c. Its lower end is set by the positive ε₁, and just beyond it ε is 5.9 + 6.4i along a. Its upper end is set by the positive ε₁, and just beyond it ε is 23 + 23i along a.", "Its free electrons move almost only along one direction. Such a metal often opens a gap by a Peierls distortion, which needs a larger cell or less symmetry than the relaxation allows.", "The remaining notes are on the crystal's structure and ground state.", "The crystal lies 113 meV per atom above another structure of this formula, a measured one (COD 1539198) in space group P-3m1."]}, "run_times": {"this_property": ["r²SCAN single point with independent-particle optics (6 atoms, 480 k-points, 46 empty bands): 26 min on 4 vCPUs (AMD EPYC)."]}}